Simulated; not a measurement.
{"formula": "Rb2SeS", "space_group": "Cmcm", "property": "refractive index and optical absorption", "method": {"name": "r²SCAN+rVV10 by independent particles, moved to HSE06's gap, without excitons, local fields, phonons or spin–orbit coupling", "program": "dft", "known_error": "In our tests on 54 crystals with direct gaps over 1.2 eV, it missed the refractive index measured below the gap by 3% on average, while Abbe numbers were about a quarter too high, and absorption near the edge was often only half the measured."}, "notes": ["Local fields, which are strong in a molecule or a molecular ion, would lower the index most along its bonds, and can halve the birefringence.", "The onsets share the error of HSE06's gap. In our tests on 150 semiconductors to which it gave 1 to 4 eV, HSE06 missed the measured gap by 0.3 eV on average, and was up to about 1 eV too narrow in ionic ones.", "Coordinates of k are in the reciprocal axes of the conventional cell.", "The remaining notes are on the crystal's structure and ground state.", "The gap in r²SCAN+rVV10 is typically 20 to 30% too narrow, by our tests."], "caution": "Some of these results are doubtful; see the notes after them.", "structure": {"cell": {"a": 4.615, "b": 13.523, "c": 8.649}, "sites": [["Rb", "8f", 0, 0.1256, -0.0035], ["Se", "4c", 0, 0.517, 0.25], ["S", "4c", 0, 0.6853, 0.25]], "relaxed_in": "r²SCAN+rVV10", "starting_structure": "a calculated one from the Alexandria database"}, "values": {"refractive_index_at_long_wavelengths": 1.88, "electronic_permittivity": 3.54, "refractive_index_at_589_nm": 1.97, "refractive_index_at_589_nm_by_polarisation": {"along a": 1.92, "along b": 2.15, "along c": 1.84}, "birefringence_at_long_wavelengths": 0.254, "birefringence_at_589_nm": 0.303, "abbe_number": null, "onset_of_direct_absorption_at_1_per_μm_eV": 2.47, "onset_above_band_gap_eV": 0.44, "onset_of_direct_absorption_at_10_per_μm_eV": 5.06, "direct_absorption_at_589_nm_per_μm": 0.34, "efficiency_of_an_ideal_solar_cell_0.5_μm_thick_by_direct_absorption_percent": 13.5}, "ground_state": {"method": "r²SCAN+rVV10", "program": "dft", "energy_above_hull_meV_per_atom": 31, "magnetic_order": "none"}, "notes_on_the_results": {"notes": ["Every transition is moved up by 0.75 eV, which makes the least direct gap 2.04 eV, as in HSE06. That is also its band gap.", "The transition across r²SCAN+rVV10's least direct gap, at the zone-boundary point k = (0, 1, 0), is weak: its Kane energy 2|p|²/m is 0.12 eV, as a mean over polarisations (0.37 along a, 0.00 along b and 0.00 along c). No transition at that point up to 3.0 eV higher has a mean Kane energy of 1 eV.", "Direct absorption that is under 1 per μm, but can still matter in a thick piece, begins at the least direct gap of 2.04 eV.", "Some polarisation reaches 1 per μm at 2.10 eV, and at 2.80 eV all of them do, a spread of 0.71 eV. By axis, it is first reached at 2.10 eV along a, 2.63 eV along b and 2.80 eV along c.", "Up to 9 eV, the mean ε₂, smoothed by 0.1 eV, has peaks of 0.65 at 3.7 eV and 7.1 at 6.8 eV.", "Light of 589 nm lies above the direct gap, so the index there is the real part of a complex one, which we haven't tested and which can change fast with the wavelength. The mean index rises by 0.0703 from 656 to 486 nm, for an Abbe number of 13.8, which doesn't count, since the crystal absorbs at or near those wavelengths.", "Sunlight (AM1.5G) offers 13.8 mA/cm² above the band gap of 2.04 eV, of which a film 500 nm thick on a mirror, with no reflection at its front, absorbs 8.5. With only the radiative loss of a perfect absorber with that gap, a film's efficiency would be 13.5%."]}, "run_times": {"this_property": ["HSE06 single point with band energies (8 atoms, 72 k-points, bands at 4 k-points): 23 s on 16 vCPUs (Intel Xeon).", "r²SCAN+rVV10 single point with independent-particle optics (8 atoms, 72 k-points, 36-point k-mesh for the optics, 87 bands, k·p interpolation between the k-points): 83 s on 4 vCPUs (Intel Xeon).", "r²SCAN+rVV10 single point with independent-particle optics (8 atoms, 72 k-points, 1 k-point for the optics, 14 empty bands): 38 s on 4 vCPUs (Intel Xeon).", "Together these used 14 vCPU-minutes."]}}